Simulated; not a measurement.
{"formula": "Y(OH)3", "space_group": "R-3", "property": "spin–orbit splittings at the band edges", "method": {"name": "r²SCAN with spin–orbit coupling", "program": "dft", "known_error": "In our tests on 11 semiconductors with no atom heavier than tellurium, r²SCAN's split-off energies were typically 5% under the measured ones (in Carrier and Wei, arXiv:cond-mat/0403409), while its gaps are usually too narrow, and its spin splittings have had only one test against measurement (Sakano et al., arXiv:1205.3005)."}, "notes": ["The bands, and so the gap, were made self-consistent with spin–orbit coupling, with no atom moved.", "The crystal has an inversion, which with time reversal keeps every level twofold, so no band's spins are split.", "Coordinates of k are in the reciprocal axes of the conventional cell.", "The remaining notes are on the crystal's structure and ground state.", "The gap in r²SCAN is typically 20 to 30% too narrow, by our tests."], "values": {"r²SCAN_gap_without_the_coupling_eV": 5.52, "r²SCAN_gap_with_the_coupling_eV": 5.52, "valence_top_at": "near k = (1, 0, 0.12)", "conduction_bottom_at": "Γ", "valence_spin_splitting_meV": 0, "valence_spin_splitting_coefficient_α_eV_Å": 0, "conduction_spin_splitting_meV": 0, "conduction_spin_splitting_coefficient_α_eV_Å": 0}, "structure": {"cell": {"a": 11.744, "c": 7.251}, "sites": [["Y", "3a", 0, 0, 0], ["Y", "9e", 0.5, 0, 0], ["O", "18f", 0.0016, 0.1658, 0.1672], ["O", "18f", 0.0509, 0.2656, 0.6038], ["H", "18f", 0.0378, 0.7956, 0.9124], ["H", "18f", 0.0919, 0.2271, 0.6813]], "relaxed_in": "r²SCAN", "starting_structure": "a guess, made by putting other elements into another crystal's structure, and relaxing or resizing it with learned potentials"}, "ground_state": {"method": "r²SCAN", "program": "dft", "energy_above_hull_meV_per_atom": 19, "magnetic_order": "none"}, "notes_on_the_results": {"notes": ["Without the coupling, neither edge is a threefold level that lies clear of the other bands, so no split-off energy is given.", "The remaining notes are on the crystal's structure and ground state.", "The crystal lies 19 meV per atom above another structure of this formula, a measured one (COD 4031388) in space group P6_3/m."]}, "run_times": {"this_property": ["r²SCAN+SOC single point with band energies (28 atoms, 32 k-points, with a search for the band edges over many further k-points): 17 s on 16 vCPUs (Intel Xeon)."]}}